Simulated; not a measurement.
{"formula": "MgPtTe2", "space_group": "Immm", "property": "electric field gradients and quadrupole couplings", "method": {"name": "r²SCAN+rVV10", "program": "dft", "known_error": "These runs use's own PAW data, which differ from the ground state's."}, "notes": ["The gradients are for atoms at rest. Vzz is the tensor's principal value of largest size. A coupling is the size of eQVzz/h, for the isotope's tabulated quadrupole moment Q (Stone, IAEA, INDC(NDS)-0833, 2021).", "Spin–orbit coupling is left out, which can move the gradients at and beside Pt and Te. In our tests it moved some heavy elements' by next to nothing, and Bi's in Bi₂Se₃ by over half.", "We haven't compared a gradient at Pt with measurement, so the known error doesn't cover it."], "caution": "Some of these results are doubtful; see the notes after them.", "values": {"sites": {"Mg": {"Vzz_1e21_V_per_m2": -1.59, "asymmetry": 0.58, "isotope": "25Mg", "quadrupole_coupling_size_MHz": 7.66, "highest_NQR_line_MHz": 2.17}, "Pt": {"Vzz_1e21_V_per_m2": 20.0, "asymmetry": 0.45, "Vzz_axis": "along b"}, "Te": {"Vzz_1e21_V_per_m2": -29.1, "asymmetry": 0.41}}}, "structure": {"cell": {"a": 3.889, "b": 4.42, "c": 12.504}, "sites": [["Mg", "2a", 0, 0, 0], ["Pt", "2c", 0.5, 0.5, 0], ["Te", "4j", 0.5, 0, 0.3533]], "relaxed_in": "r²SCAN+rVV10", "starting_structure": "a calculated one from the Alexandria database"}, "ground_state": {"method": "r²SCAN+rVV10", "program": "dft", "energy_above_hull_meV_per_atom": 111, "magnetic_order": "none"}, "notes_on_the_results": {"notes": ["By Löwdin's projections in the DFT code, Pt's d orbitals hold 9.14 electrons, and dxy + dx²−y² − (dxz + dyz)/2 − dz² is −0.42, with z along the axis of Vzz. These counts move charge from anions to cations, so they compare only between sites with like neighbours, and to about 0.03 electron. A positive imbalance makes Vzz more positive, but uneven p orbitals, which aren't counted, often outweigh it.", "The gradient at Pt is what is left of large parts that cancel.", "At Mg and Te, a coarser mesh of k-points may change the gradient by up to a quarter, or by 0.04 × 10²¹ V/m² where it is small."]}, "run_times": {"this_property": ["r²SCAN+rVV10 single point with electric field gradients (4 atoms, 10,935 k-points): 33 s on 16 vCPUs (Intel Xeon).", "r²SCAN+rVV10 single point with electric field gradients on a coarser k-mesh as a check (4 atoms, 3,840 k-points): 2.2 min on 4 vCPUs (Intel Xeon).", "r²SCAN+rVV10 single point (4 atoms, 1,944 k-points): 13 s on 16 vCPUs (Intel Xeon).", "Together these used 21 vCPU-minutes."]}}